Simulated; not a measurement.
{"formula": "La6Rh2Sn", "space_group": "C2/m", "property": "Mössbauer parameters", "of": {"nucleus": "119Sn"}, "method": {"name": "r²SCAN", "program": "dft", "known_error": "In our tests its isomer shifts missed 27 measured ones by 0.12 mm/s on average, and its splittings were typically a quarter off, and too large for tin(II)."}, "notes": ["The parameters are for atoms at rest. Velocities are for the γ ray of 23.87 keV. The splitting has the sign of eQVzz, for the excited level's tabulated quadrupole moment Q of −132 mb (Stone, IAEA, INDC(NDS)-0833, 2021).", "The isomer shift is against CaSnO₃ or SnO₂, from the density at the nucleus by a straight line that is fitted to the measured shifts of 27 sites. How well it ranks similar crystals hasn't been tested.", "Spin–orbit coupling is left out, which can move the gradients at and beside Sn. In our tests it moved some heavy elements' by next to nothing, and Bi's in Bi₂Se₃ by over half."], "values": {"sites": {"Sn": {"isomer_shift_mm_per_s": 1.93, "quadrupole_splitting_mm_per_s": 0.36, "Vzz_1e21_V_per_m2": -4.22, "asymmetry": 0.49, "Vzz_axis": "at 26° to its shortest bond (to La)"}}}, "structure": {"cell": {"a": 11.052, "b": 5.155, "c": 9.402, "beta": 95.9}, "sites": [["La", "4i", 0.0846, 0, 0.3608], ["La", "4i", 0.3023, 0, 0.888], ["La", "4i", 0.3956, 0, 0.3334], ["Rh", "4i", 0.2589, 0, 0.6187], ["Sn", "2a", 0, 0, 0]], "relaxed_in": "r²SCAN", "starting_structure": "a calculated one from the Alexandria database"}, "ground_state": {"method": "r²SCAN", "program": "dft", "energy_above_hull_meV_per_atom": 90, "magnetic_order": "none"}, "notes_on_the_results": {"notes": ["By Löwdin's projections, Sn's valence shell holds 1.44 s and 3.08 p electrons, of which the p orbital along the axis of Vzz holds 1.02 electrons, and the two across it 1.03 each on average. These counts move charge from anions to cations, so they compare only between sites with like neighbours, and to about 0.03 electron. In our tests an imbalance of under 0.2 electron followed the gradient poorly. In a few test crystals an s electron was worth about +3.6 mm/s of shift, and a p electron −0.4."]}, "run_times": {"this_property": ["r²SCAN single point with electric field gradients, 2 runs (9 atoms): 26 s (784 k-points) and 34 s (1,512 k-points) on 16 vCPUs (AMD EPYC).", "r²SCAN single point (9 atoms, 360 k-points): 16 s on 16 vCPUs (AMD EPYC).", "Together these used 20 vCPU-minutes."]}}